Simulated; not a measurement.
{"formula": "K4SrU3O12", "space_group": "Im-3m", "property": "surface energy and band edges", "of": {"face": "(3 1 0)", "terminations": ["O (out of 3 O), with O at 0.24 Å, K2SrUO2 at 0.69 Å, O at 1.14 Å, 3 O at 1.40 Å and K2U2O2 at 2.06 Å beneath it as cut", "2 O (out of 3 O), with K2U2O2 at 0.65 Å beneath it as cut"]}, "method": {"name": "r²SCAN on a slab", "program": "dft"}, "notes": ["The cut shares one plane's atoms unevenly between the two sides, and a face that ends in a whole plane can have very different values.", "The cut breaks 23.4 K–O (3.08 to 3.09 Å), 4.2 U–O (1.93 to 2.18 Å) and 2.5 Sr–O (2.42 Å) bonds per nm², for the two new faces together.", "The slab's two sides differ, so its energy and stress are their means, and any pair of numbers is in the order of the terminations.", "The slab is bare and stoichiometric. A learned potential (PET-OMat) chose its cut.", "The values leave out spin–orbit coupling.", "The remaining notes are on the crystal's structure and ground state.", "Where empty 5f levels set the gap, that in r²SCAN can be far narrower than a hybrid functional's, and we haven't tested it against measurement.", "With spin–orbit coupling a gap in r²SCAN is usually too narrow, so it needn't be nearer the real one than the gap without."], "caution": "Some of these results are doubtful; see the notes after them.", "values": {"mean_surface_energy_J_per_m2": null, "ionisation_energy_eV": null, "electron_affinity_eV": null}, "structure": {"cell": {"a": 8.702}, "sites": [["K", "8c", 0.25, 0.25, 0.25], ["Sr", "2a", 0, 0, 0], ["U", "6b", 0, 0.5, 0.5], ["O", "12d", 0.25, 0, 0.5], ["O", "12e", 0.2785, 0, 0]], "relaxed_in": "r²SCAN", "starting_structure": "a measured one from the Crystallography Open Database", "slab": {"atoms": 120, "thickness_A": 16.5, "surface_cell": {"a": 8.7, "b": 14.43, "gamma": 107.5}}}, "ground_state": {"method": "r²SCAN", "program": "dft", "energy_above_hull_meV_per_atom": 0, "magnetic_order": "none"}, "notes_on_the_results": {"notes": ["As cut, the slab has an electric field inside, from a polar cut or from charge that passes between its sides, and it wasn't relaxed. Another termination of this face needn't have one. Such a field tilts a slab's levels, and makes its energy depend on its thickness. So its figures are unreliable, and none is given as a value."], "on_the_method": {"known_error": "None applies, since it gives no value."}}, "run_times": {"this_property": ["The learned potential PET-OMat, first guess at the structure, which DFT may not use (20 atoms): 9 s on 4 vCPUs (AMD EPYC).", "The learned potential PET-OMat, screening and relaxations of candidate slabs, 5 runs (at most 128 atoms): from 1.9 min (1 face) to 7.2 min (8 faces) on 16 vCPUs, summing to 21 min.", "r²SCAN single point, 22 runs: from 19 s (20 atoms, 78 k-points) to 12 min (100 atoms, 40 k-points, cell with vacuum) on 16 vCPUs (AMD EPYC), summing to 62 min.", "r²SCAN single point, 6 runs: from 13 s (20 atoms, 54 k-points) to 54 s (60 atoms, 4 k-points, cell with vacuum) on 4 vCPUs (AMD EPYC), summing to 2.8 min.", "r²SCAN relaxation in a fixed cell, 5 runs (cell with vacuum): from 28 s (60 atoms, 4 k-points, 5 steps) to 2.1 min (120 atoms, 2 k-points, 9 steps) on 16 vCPUs (AMD EPYC), summing to 5.4 min.", "r²SCAN single point with band energies, 2 runs (100 atoms, 9 k-points, cell with vacuum): 74 s (bands at 10 k-points) and 1.7 min (bands at 16 k-points) on 16 vCPUs (AMD EPYC).", "r²SCAN single point with band energies (20 atoms, 3×3×3 k-mesh, bands at 1 k-point): 10 s on 4 vCPUs (AMD EPYC).", "HSE06 single point with band energies (20 atoms, 3×3×3 k-mesh, bands at 1 k-point): 39 s on 16 vCPUs (AMD EPYC).", "HSE06 single point, 2 runs (60 atoms, 4 k-points, cell with vacuum): 14 to 43 min each on 16 vCPUs (AMD EPYC).", "Together these used 40 vCPU-hours.", "These runs were for 9 cuts of its faces together."]}}